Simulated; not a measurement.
{"formula": "TiWCrMn", "space_group": "F-43m", "property": "orbital make-up of the electronic states", "method": {"name": "r²SCAN, with Löwdin's projections of the states", "program": "our DFT code", "known_error": "In our tests on 61 crystals, our DFT code and VASP agreed within 0.05 eV on a centre and 1 point on a share nine times in ten, but another choice of orbitals often changes a share by 10 to 60% of itself, and typically moves a centre by 0.1 eV, or by 0.3 for an early metal's d and 0.7 for a metal's p."}, "notes": ["Our DFT code projects the states on free atoms' orbitals, made orthogonal by Löwdin's method, and our own script averages over energy, so counts and shares are approximate.", "A shell's centre is the mean energy of the middle 80% of its filled states, over all its element's atoms, and its marks are the means around their 10% and 90% points. Its count includes its share of the bonds, so a formally empty shell has one too.", "Energies are from the Fermi level, and states are counted down to −12 eV, or −17 for Ti 3d, W 5d and Cr 3d. A shell may have gaps between its marks, so its centre is a mean and needn't be a level. Weight in a distant band can pull a mark far out, and the centre too.", "Densities of states are of both spins, and are converged to about 5%, except beside narrow peaks and in dips. Those at the Fermi level are averaged over about 0.1 eV, so beside a steep edge they take in its tail.", "The rest of the states lies in shells that aren't named, such as most elements' outer s, or in no orbital, as between the atoms. Most metals' empty p shells aren't projected on, so their neighbours' counts and shares take in part of that weight.", "These states are calculated without spin–orbit coupling, which would split W 5d.", "The remaining notes are on the crystal's structure and ground state.", "r²SCAN puts the magnetic metals Cr, Fe and Co too low in energy beside many of their compounds, so one that has been made can seem unstable, most of all where that element is among its competing phases.", "r²SCAN can give a metal moments that are too large, or that the real one lacks, and can choose the wrong order."], "structure": {"cell": {"a": 5.983}, "sites": [["Ti", "4a", 0, 0, 0], ["W", "4b", 0.5, 0.5, 0.5], ["Cr", "4c", 0.25, 0.25, 0.25], ["Mn", "4d", 0.75, 0.75, 0.75]], "relaxed_in": "r²SCAN", "starting_structure": "a calculated one from the Alexandria database"}, "values": {"filled_shells": {"Ti 3d": {"electrons_per_atom": 2.9, "centre_eV": -1.89, "lower_mark_eV": -4.0, "upper_mark_eV": -0.4}, "W 5d": {"electrons_per_atom": 5.0, "centre_eV": -2.68, "lower_mark_eV": -4.0, "upper_mark_eV": -1.1}, "Cr 3d": {"electrons_per_atom": 5.3, "centre_eV": -1.68, "lower_mark_eV": -3.7, "upper_mark_eV": -0.4}, "Mn 3d": {"electrons_per_atom": 5.9, "centre_eV": -1.84, "lower_mark_eV": -3.5, "upper_mark_eV": -0.6}}, "states_at_the_fermi_level_per_eV_per_atom": 0.57, "mean_states_per_eV_per_atom_in_ranges_from_the_fermi_level": {"−1.5 to 0 eV": 1.37, "−0.3 to 0 eV": 0.75, "0 to 0.3 eV": 0.41, "0 to 1.5 eV": 0.66}, "shares_at_the_fermi_level_percent": {"Cr 3d": 35, "Mn 3d": 22, "Ti 3d": 19, "W 5d": 8, "the rest": 15}, "states_at_the_fermi_level_per_eV_per_atom_of_its_element": {"Ti 3d": 0.44, "W 5d": 0.19, "Cr 3d": 0.8, "Mn 3d": 0.5}}, "ground_state": {"method": "r²SCAN", "program": "our DFT code", "energy_above_hull_meV_per_atom": 97, "magnetic_order": "ferromagnetic"}, "notes_on_the_results": {"notes": ["Within 1.5 eV of the Fermi level the density of states, per eV and atom and averaged over about 0.1 eV, is highest (1.72) at −0.90 eV. It stays above half of that from −2.68 to −0.23 eV, which reaches beyond those 1.5 eV. Within 1.5 eV of the Fermi level it is lowest (0.32) at +0.25 eV."]}, "run_times": {"this_property": ["Our DFT code, r²SCAN single point with density of states (4 atoms, 10×10×10 k-mesh, 19×19×19 k-mesh for the density of states, spin-polarised): 54 s on 4 vCPUs (AMD EPYC)."]}}